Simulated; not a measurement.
{"series": "Loss of OH from Hf(OH)ₙ as a radical, in the gas", "what_changes": "the number of ligands, n", "about": "These values are gathered from the members' own records, and the series may have further members that aren't given here. A pair of members is compared in the methods that have both. The methods disagree on it if two put it in opposite orders, each by more than any stated margin, and it's otherwise too close to tell if one is within that margin. Signs are counted likewise. A percentage is null where the mean size is within the margin. Agreement between methods doesn't show that they're right.", "quantities": [{"quantity": "the reaction's enthalpy at 298 K, in kJ/mol", "methods_and_checks": ["Single points, in Gaussian bases, on PBE0-D3(BJ) structures, with shared vibrational and spin–orbit terms. CCSD(T) is in a triple-zeta basis, with MP2's correction to quadruple zeta. A member may never have been made. The check that follows covers only the members that are marked as within it. On 30 measured transition metals' bond enthalpies (nearly all to F, Cl or methyl, and none of them to Zr or Hf), ωB97M-V is off by a mean of 18 kJ/mol (4.8%), and passes the marks that were set beforehand."], "members": [{"member": "Hf(OH)4", "ωB97M-V": 539.6, "PBE0-D3(BJ)": 521.2, "r²SCAN-D4": 524.1, "ωB97M(2)": 537.1, "CCSD(T)": 543.1}, {"member": "Hf(OH)3", "ωB97M-V": 510.0, "PBE0-D3(BJ)": 521.4, "r²SCAN-D4": 541.4, "ωB97M(2)": 518.5, "CCSD(T)": 515.3}, {"member": "Hf(OH)2", "note": "Hf(OH) has a degenerate ground state, whose spin–orbit lowering (about 17 kJ/mol to first order) is treated only roughly, and may be missed in part or wholly. Every method shares that error.", "ωB97M-V": 552.2, "PBE0-D3(BJ)": 541.9, "r²SCAN-D4": 548.5, "ωB97M(2)": 563.2, "CCSD(T)": 564.2}, {"member": "Hf(OH)", "note": "Hf(OH) has a degenerate ground state, whose spin–orbit lowering (about 17 kJ/mol to first order) is treated only roughly, and may be missed in part or wholly. Every method shares that error. Hf has a degenerate ground state, whose spin–orbit lowering (about 37 kJ/mol to first order) is treated only roughly, and may be missed in part or wholly. Every method shares that error.", "ωB97M-V": 527.2, "PBE0-D3(BJ)": 520.7, "r²SCAN-D4": 526.7, "ωB97M(2)": 536.6, "CCSD(T)": 541.2}], "agreement": {"margin": 4.0, "all methods": {"on_each_member's_sign": {"agree": 4, "disagree": 0}, "on_each_pair's_order": {"agree": 3, "disagree": 2, "too_close_to_tell": 1}}, "PBE0-D3(BJ) against ωB97M-V": {"on_each_member's_sign": {"agree": 4, "disagree": 0}, "on_each_pair's_order": {"agree": 3, "disagree": 0, "too_close_to_tell": 3}, "mean_difference": -5.95, "mean_absolute_difference_as_percent_of_the_mean_size": 2.2, "mean_absolute_difference_in_changes_between_members_as_percent_of_their_mean_size": 67.1}, "r²SCAN-D4 against ωB97M-V": {"on_each_member's_sign": {"agree": 4, "disagree": 0}, "on_each_pair's_order": {"agree": 3, "disagree": 2, "too_close_to_tell": 1}, "mean_difference": 2.92, "mean_absolute_difference_as_percent_of_the_mean_size": 2.4, "mean_absolute_difference_in_changes_between_members_as_percent_of_their_mean_size": 103.5}, "ωB97M(2) against ωB97M-V": {"on_each_member's_sign": {"agree": 4, "disagree": 0}, "on_each_pair's_order": {"agree": 5, "disagree": 0, "too_close_to_tell": 1}, "mean_difference": 6.6, "mean_absolute_difference_as_percent_of_the_mean_size": 1.5, "mean_absolute_difference_in_changes_between_members_as_percent_of_their_mean_size": 29.8}, "CCSD(T) against ωB97M-V": {"on_each_member's_sign": {"agree": 4, "disagree": 0}, "on_each_pair's_order": {"agree": 5, "disagree": 0, "too_close_to_tell": 1}, "mean_difference": 8.7, "mean_absolute_difference_as_percent_of_the_mean_size": 1.6, "mean_absolute_difference_in_changes_between_members_as_percent_of_their_mean_size": 27.5}}}, {"quantity": "the length of the bond that breaks, in Å", "methods_and_checks": ["Relaxed in PBE0-D3(BJ), in the DFT code. On 33 measured gas-phase bond lengths, PBE0-D3(BJ) is off by a mean of 0.009 Å (0.5%), and passes the marks that were set beforehand."], "members": [{"member": "Hf(OH)4", "PBE0-D3(BJ)": 1.926}, {"member": "Hf(OH)3", "PBE0-D3(BJ)": 1.916}, {"member": "Hf(OH)2", "PBE0-D3(BJ)": 1.893}, {"member": "Hf(OH)", "PBE0-D3(BJ)": 1.857}]}]}